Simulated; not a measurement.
{"material": "monolayer ZrNCl on Pt(110)", "family": "contacts to monolayer semiconductors", "design": {"channel": "ZrNCl", "contact": "Pt", "face": "(110)"}, "system": "monolayer ZrNCl on Pt(110)", "channel": "ZrNCl", "contact": "Pt", "contact_structure": "fcc", "contact_face": "(110)", "method": "One unstrained sheet on a slab of the contact, relaxed in r²SCAN+rVV10 by our DFT code, with 0.1 eV of Gaussian smearing, from a structure that the learned potential PET-MAD had chosen and relaxed. The Fermi level and the electrostatic potential are from r²SCAN+rVV10 single points in our DFT code. The work of separation is from r²SCAN+rVV10 single points on the whole and its two parts, in our DFT code. The free sheet's HSE06 band edges, from our DFT code, with corrections for spin–orbit coupling and the k-mesh from r²SCAN+rVV10 in VASP 6.6.1 (our patched build), are placed by the electrostatic potential at the sheet's innermost atoms. The values are the cells' weighted mean. The sheet can shift the work function even of this contact's underside, so that is taken from a single point on each bare slab, with the contact's atoms left in place, in r²SCAN+rVV10 in our DFT code. The change in the vacuum level is counted from that bare underside too, so it includes any change that the sheet makes by moving the contact's top atoms.", "check_against_measurements": {"summary": "Against published spectra of 18 monolayers on clean conductors (such as those of Bruix et al.), hole barriers were 0.20 eV off (root mean square, and 0.64 at worst), and the change from one channel to another 0.13 eV off, while three monolayer transistors' electron barriers (Xing et al. and Liu et al.) were 0.16 to 0.63 eV under the calculated ones. The change from one contact to another is much less sure: in those spectra it was 0.23 eV off, no better than predicting no change (0.20), and in devices, mostly of thicker flakes that were calculated as one sheet, it was 0.34 eV off against 0.42, a gain that rests on one laboratory's series, with only 5 of 14 large calculated changes measured at half their size or more. One more measured contact gave no result, as its relaxation didn't settle. A later comparison, with one spectrum each of MoSSe, WSSe, PtTe₂, phosphorene, arsenene and PbI₂ (such as that of Sakano et al.), was worse: their hole barriers were 0.38 eV off (0.73 for phosphorene), and a change of channel 0.41 eV, against 0.73 for predicting none. Beyond those, only the dichalcogenides of Mo and W, PtSe₂, InSe and GaSe were compared. The other properties, the metallic compounds and most of the other contacts weren't.", "properties": {"electron barrier": {"bar": "missed, with an error of 0.23 eV in a change of contact in spectra, against 0.20 for predicting no change, though it met the bar in devices and, over all the spectra, for a change of channel", "least_change_taken_as_resolved": "0.45 eV"}, "hole barrier": {"bar": "missed, with an error of 0.23 eV in a change of contact in spectra, against 0.20 for predicting no change, though it met the bar in devices and, over all the spectra, for a change of channel", "least_change_taken_as_resolved": "0.45 eV"}}, "failed": {"a barrier's change between two contacts, against spectra": "an error in a change of 0.23 eV, against a bar of 0.40 and 0.20 for predicting no change, though it beat that against devices"}}, "limits": "This is an ideal, clean and static contact to an undoped sheet, unlike a metal that is evaporated straight onto one. The free sheet's edges are moved rigidly, which leaves out the contact's screening of the gap and the mixing of their states. Barriers read from transistors can be far lower. Only pure Fe, Co and Ni have spin, and no charge density wave is looked for, though a contact's free top layer can relax into one. A thin slab's work function and the change in its vacuum level swing with its thickness, and the sheet can settle differently on each slab. Here the two slabs' changes are 0.12 eV apart (2.2% of the work function).", "caution": "Some of these results are doubtful; see the notes after them.", "definitions": "The electron barrier is the sheet's conduction edge less the Fermi level, and the hole barrier the Fermi level less its valence edge. The spacing is between the two facing planes of atoms. The work of separation parts the two without letting either relax.", "free_sheet": {"structure": "β", "lattice_A": [3.604, 3.604], "ionisation_energy_eV": 7.379, "electron_affinity_eV": 4.498}, "values": {"electron_barrier_eV": 0.2, "hole_barrier_eV": 2.681, "work_function_of_slab_underside_eV": 5.334, "vacuum_level_change_on_adding_sheet_eV": -0.582, "rigid_work_of_separation_J_per_m2": 0.555, "spacing_between_outer_planes_A": 2.574}, "cells": [{"contact_thickness": "6 planes", "contact_strains": [0.0442, -0.0112], "area_A2": 89.97, "weight": 0.5, "values": {"electron_barrier_eV": 0.173, "hole_barrier_eV": 2.708, "work_function_of_slab_underside_eV": 5.378, "vacuum_level_change_on_adding_sheet_eV": -0.641, "rigid_work_of_separation_J_per_m2": 0.585, "spacing_between_outer_planes_A": 2.496}, "largest_force_eV_per_A": 0.025, "structure_from_learned_potential": {"cell_A": [[-1.802, 9.363, 0.0], [-9.009, -3.121, 0.0], [0.0, 0.0, 29.443]], "symbols": ["Zr", "Zr", "N", "N", "Cl", "Cl", "Zr", "Zr", "N", "N", "Cl", "Cl", "Zr", "Zr", "N", "N", "Cl", "Cl", "Zr", "Zr", "N", "N", "Cl", "Cl", "Zr", "Zr", "N", "N", "Cl", "Cl", "Zr", "Zr", "N", "N", "Cl", "Cl", "Zr", "Zr", "N", "N", "Cl", "Cl", "Zr", "Zr", "N", "N", "Cl", "Cl", "Pt", "Pt", "Pt", "Pt", "Pt", "Pt", "Pt", "Pt", "Pt", "Pt", "Pt", "Pt", "Pt", "Pt", "Pt", "Pt", "Pt", "Pt", "Pt", "Pt", "Pt", "Pt", "Pt", "Pt", "Pt", "Pt", "Pt", "Pt", "Pt", "Pt", "Pt", "Pt", "Pt", "Pt", "Pt", "Pt", "Pt", "Pt", "Pt", "Pt", "Pt", "Pt", "Pt", "Pt", "Pt", "Pt", "Pt", "Pt"], "positions_A": [[-11.559, 1.496, 20.639], [-9.748, 2.518, 18.04], [-11.558, 1.502, 18.445], [-9.757, 2.53, 20.188], [-11.57, 3.574, 22.436], [-11.558, 3.57, 16.136], [-13.365, 4.618, 20.628], [-11.56, 5.658, 18.026], [-13.361, 4.62, 18.43], [-11.558, 5.648, 20.173], [-13.365, 6.691, 22.431], [-13.429, 6.754, 16.139], [-7.952, 1.492, 20.649], [-6.157, 2.523, 18.033], [-7.953, 1.49, 18.472], [-6.152, 2.541, 20.18], [-7.957, 3.578, 22.442], [-7.954, 3.488, 16.147], [-9.759, 4.609, 20.638], [-7.965, 5.648, 18.029], [-9.759, 4.601, 18.437], [-7.958, 5.644, 20.17], [-9.758, 6.687, 22.435], [-9.81, 6.63, 16.125], [-11.557, 7.734, 20.636], [-9.758, 8.78, 18.028], [-11.558, 7.728, 18.443], [-9.756, 8.77, 20.182], [-11.56, 9.812, 22.443], [-11.521, 9.793, 16.177], [-4.346, 1.502, 20.636], [-2.543, 2.54, 18.021], [-4.347, 1.514, 18.452], [-2.541, 2.539, 20.177], [-4.354, 3.58, 22.436], [-4.296, 3.636, 16.123], [-6.153, 4.617, 20.633], [-4.351, 5.657, 18.025], [-6.156, 4.617, 18.417], [-4.357, 5.656, 20.168], [-6.16, 6.694, 22.43], [-6.156, 6.771, 16.134], [-7.957, 7.731, 20.632], [-6.166, 8.792, 18.022], [-7.966, 7.717, 18.439], [-6.16, 8.778, 20.168], [-7.953, 9.814, 22.436], [-7.957, 9.822, 16.224], [-4.442, -1.653, 13.679], [-8.386, -0.25, 13.693], [0.032, 0.106, 13.705], [-3.76, 1.068, 13.701], [-7.724, 2.453, 13.677], [-3.193, 3.84, 13.711], [-6.98, 5.076, 13.657], [-2.484, 6.651, 13.683], [-4.716, 5.797, 12.419], [-6.749, -2.276, 12.444], [-9.25, 4.359, 12.423], [-2.216, -0.789, 12.429], [-6.076, 0.396, 12.477], [-1.572, 1.967, 12.433], [-5.41, 3.066, 12.445], [-0.939, 4.712, 12.435], [-3.153, 3.901, 11.054], [-6.982, 5.071, 11.054], [-7.658, 2.341, 11.054], [-2.478, 6.632, 11.054], [-6.306, 7.802, 11.054], [-10.811, 6.242, 11.054], [-3.829, 1.17, 11.054], [-8.333, -0.39, 11.054], [-1.577, 1.95, 9.633], [-5.406, 3.121, 9.633], [-6.081, 0.39, 9.633], [-9.91, 1.56, 9.633], [-4.73, 5.852, 9.633], [-9.234, 4.291, 9.633], [-4.054, 8.582, 9.633], [-8.559, 7.022, 9.633], [0.0, 0.0, 8.183], [-3.829, 1.17, 8.183], [-4.505, -1.56, 8.183], [-8.333, -0.39, 8.183], [-3.153, 3.901, 8.183], [-7.658, 2.341, 8.183], [-2.478, 6.632, 8.183], [-6.982, 5.071, 8.183], [-9.234, 4.291, 7.0], [-2.252, -0.78, 7.0], [-4.73, 5.852, 7.0], [-6.757, -2.341, 7.0], [-1.577, 1.95, 7.0], [-6.081, 0.39, 7.0], [-9.91, 1.56, 7.0], [-5.406, 3.121, 7.0]]}, "structure_after_dft": {"cell_A": [[-1.802, 9.363, 0.0], [-9.009, -3.121, 0.0], [0.0, 0.0, 29.443]], "symbols": ["Zr", "Zr", "N", "N", "Cl", "Cl", "Zr", "Zr", "N", "N", "Cl", "Cl", "Zr", "Zr", "N", "N", "Cl", "Cl", "Zr", "Zr", "N", "N", "Cl", "Cl", "Zr", "Zr", "N", "N", "Cl", "Cl", "Zr", "Zr", "N", "N", "Cl", "Cl", "Zr", "Zr", "N", "N", "Cl", "Cl", "Zr", "Zr", "N", "N", "Cl", "Cl", "Pt", "Pt", "Pt", "Pt", "Pt", "Pt", "Pt", "Pt", "Pt", "Pt", "Pt", "Pt", "Pt", "Pt", "Pt", "Pt", "Pt", "Pt", "Pt", "Pt", "Pt", "Pt", "Pt", "Pt", "Pt", "Pt", "Pt", "Pt", "Pt", "Pt", "Pt", "Pt", "Pt", "Pt", "Pt", "Pt", "Pt", "Pt", "Pt", "Pt", "Pt", "Pt", "Pt", "Pt", "Pt", "Pt", "Pt", "Pt"], "positions_A": [[-11.562, 1.496, 20.597], [-9.749, 2.521, 17.999], [-11.556, 1.502, 18.42], [-9.758, 2.532, 20.155], [-11.568, 3.576, 22.399], [-11.555, 3.57, 16.116], [-13.366, 4.617, 20.585], [-11.562, 5.661, 17.988], [-13.364, 4.622, 18.402], [-11.561, 5.651, 20.142], [-13.365, 6.692, 22.398], [-13.419, 6.743, 16.138], [-7.955, 1.493, 20.609], [-6.158, 2.525, 17.993], [-7.953, 1.49, 18.446], [-6.155, 2.543, 20.149], [-7.955, 3.581, 22.403], [-7.952, 3.502, 16.141], [-9.762, 4.61, 20.594], [-7.966, 5.65, 17.989], [-9.762, 4.606, 18.411], [-7.959, 5.648, 20.136], [-9.756, 6.688, 22.399], [-9.814, 6.645, 16.114], [-11.562, 7.734, 20.598], [-9.761, 8.78, 17.994], [-11.564, 7.732, 18.424], [-9.76, 8.772, 20.153], [-11.561, 9.815, 22.407], [-11.527, 9.794, 16.165], [-4.352, 1.5, 20.596], [-2.548, 2.54, 17.987], [-4.353, 1.51, 18.427], [-2.549, 2.54, 20.149], [-4.356, 3.582, 22.4], [-4.288, 3.628, 16.114], [-6.155, 4.618, 20.588], [-4.351, 5.656, 17.982], [-6.154, 4.619, 18.392], [-4.356, 5.658, 20.136], [-6.158, 6.694, 22.393], [-6.161, 6.755, 16.124], [-7.959, 7.732, 20.591], [-6.165, 8.789, 17.985], [-7.968, 7.724, 18.413], [-6.161, 8.779, 20.139], [-7.953, 9.816, 22.402], [-7.96, 9.819, 16.2], [-4.45, -1.654, 13.632], [-8.384, -0.256, 13.64], [0.024, 0.104, 13.665], [-3.773, 1.054, 13.652], [-7.714, 2.426, 13.625], [-3.188, 3.823, 13.671], [-6.981, 5.06, 13.597], [-2.487, 6.644, 13.663], [-4.701, 5.783, 12.456], [-6.758, -2.279, 12.467], [-9.27, 4.366, 12.461], [-2.211, -0.808, 12.466], [-6.076, 0.386, 12.495], [-1.579, 1.962, 12.46], [-5.402, 3.055, 12.468], [-0.952, 4.724, 12.471], [-3.153, 3.901, 11.026], [-6.982, 5.071, 11.026], [-7.658, 2.341, 11.026], [-2.478, 6.632, 11.026], [-6.306, 7.802, 11.026], [-10.811, 6.242, 11.026], [-3.829, 1.17, 11.026], [-8.333, -0.39, 11.026], [-1.577, 1.95, 9.709], [-5.406, 3.121, 9.709], [-6.081, 0.39, 9.709], [-9.91, 1.56, 9.709], [-4.73, 5.852, 9.709], [-9.234, 4.291, 9.709], [-4.054, 8.582, 9.709], [-8.559, 7.022, 9.709], [0.0, 0.0, 8.224], [-3.829, 1.17, 8.224], [-4.505, -1.56, 8.224], [-8.333, -0.39, 8.224], [-3.153, 3.901, 8.224], [-7.658, 2.341, 8.224], [-2.478, 6.632, 8.224], [-6.982, 5.071, 8.224], [-9.234, 4.291, 7.089], [-2.252, -0.78, 7.089], [-4.73, 5.852, 7.089], [-6.757, -2.341, 7.089], [-1.577, 1.95, 7.089], [-6.081, 0.39, 7.089], [-9.91, 1.56, 7.089], [-5.406, 3.121, 7.089]]}}, {"contact_thickness": "7 planes", "contact_strains": [0.0442, -0.0112], "area_A2": 89.97, "weight": 0.5, "values": {"electron_barrier_eV": 0.228, "hole_barrier_eV": 2.654, "work_function_of_slab_underside_eV": 5.29, "vacuum_level_change_on_adding_sheet_eV": -0.522, "rigid_work_of_separation_J_per_m2": 0.525, "spacing_between_outer_planes_A": 2.651}, "largest_force_eV_per_A": 0.015, "structure_from_learned_potential": {"cell_A": [[-1.802, 9.363, 0.0], [-9.009, -3.121, 0.0], [0.0, 0.0, 30.911]], "symbols": ["Zr", "Zr", "N", "N", "Cl", "Cl", "Zr", "Zr", "N", "N", "Cl", "Cl", "Zr", "Zr", "N", "N", "Cl", "Cl", "Zr", "Zr", "N", "N", "Cl", "Cl", "Zr", "Zr", "N", "N", "Cl", "Cl", "Zr", "Zr", "N", "N", "Cl", "Cl", "Zr", "Zr", "N", "N", "Cl", "Cl", "Zr", "Zr", "N", "N", "Cl", "Cl", "Pt", "Pt", "Pt", "Pt", "Pt", "Pt", "Pt", "Pt", "Pt", "Pt", "Pt", "Pt", "Pt", "Pt", "Pt", "Pt", "Pt", "Pt", "Pt", "Pt", "Pt", "Pt", "Pt", "Pt", "Pt", "Pt", "Pt", "Pt", "Pt", "Pt", "Pt", "Pt", "Pt", "Pt", "Pt", "Pt", "Pt", "Pt", "Pt", "Pt", "Pt", "Pt", "Pt", "Pt", "Pt", "Pt", "Pt", "Pt", "Pt", "Pt", "Pt", "Pt", "Pt", "Pt", "Pt", "Pt"], "positions_A": [[-14.87, 3.394, 22.112], [-13.073, 4.424, 19.502], [-14.876, 3.39, 19.925], [-13.069, 4.431, 21.651], [-14.871, 5.477, 23.908], [-14.884, 5.417, 17.616], [-16.668, 6.517, 22.103], [-14.869, 7.565, 19.494], [-16.669, 6.51, 19.91], [-14.868, 7.554, 21.646], [-16.669, 8.594, 23.908], [-16.666, 8.6, 17.661], [-11.259, 3.402, 22.109], [-9.458, 4.434, 19.492], [-11.261, 3.409, 19.92], [-9.459, 4.443, 21.646], [-11.267, 5.478, 23.906], [-11.249, 5.523, 17.616], [-13.067, 6.514, 22.103], [-11.272, 7.561, 19.488], [-13.073, 6.504, 19.911], [-11.266, 7.551, 21.639], [-13.064, 8.595, 23.902], [-13.064, 8.597, 17.673], [-14.861, 9.639, 22.11], [-13.06, 10.682, 19.497], [-14.86, 9.638, 19.932], [-13.058, 10.684, 21.648], [-14.866, 11.718, 23.911], [-14.865, 11.719, 17.674], [-7.656, 3.4, 22.109], [-5.85, 4.43, 19.496], [-7.657, 3.406, 19.924], [-5.853, 4.434, 21.654], [-7.664, 5.479, 23.91], [-7.641, 5.456, 17.596], [-9.461, 6.521, 22.101], [-7.656, 7.557, 19.493], [-9.456, 6.522, 19.899], [-7.661, 7.557, 21.647], [-9.467, 8.596, 23.903], [-9.485, 8.631, 17.593], [-11.257, 9.639, 22.102], [-9.46, 10.69, 19.489], [-11.254, 9.638, 19.922], [-9.456, 10.682, 21.646], [-11.262, 11.721, 23.906], [-11.266, 11.734, 17.66], [-4.531, -1.452, 15.005], [-8.301, -0.391, 15.019], [0.019, -0.034, 15.007], [-3.83, 1.264, 14.987], [-7.661, 2.382, 15.018], [-3.159, 3.943, 14.986], [-7.022, 5.147, 15.022], [-2.483, 6.62, 14.983], [-4.751, 5.894, 13.865], [-6.758, -2.312, 13.823], [-9.237, 4.276, 13.846], [-2.253, -0.752, 13.857], [-6.079, 0.464, 13.852], [-1.558, 1.964, 13.863], [-5.424, 3.184, 13.867], [-0.884, 4.674, 13.87], [-3.153, 3.901, 12.359], [-6.982, 5.071, 12.359], [-7.658, 2.341, 12.359], [-2.478, 6.632, 12.359], [-6.306, 7.802, 12.359], [-10.811, 6.242, 12.359], [-3.829, 1.17, 12.359], [-8.333, -0.39, 12.359], [-1.577, 1.95, 10.992], [-5.406, 3.121, 10.992], [-6.081, 0.39, 10.992], [-9.91, 1.56, 10.992], [-4.73, 5.852, 10.992], [-9.234, 4.291, 10.992], [-4.054, 8.582, 10.992], [-8.559, 7.022, 10.992], [0.0, 0.0, 9.662], [-3.829, 1.17, 9.662], [-4.505, -1.56, 9.662], [-8.333, -0.39, 9.662], [-3.153, 3.901, 9.662], [-7.658, 2.341, 9.662], [-2.478, 6.632, 9.662], [-6.982, 5.071, 9.662], [-9.234, 4.291, 8.113], [-2.252, -0.78, 8.113], [-4.73, 5.852, 8.113], [-6.757, -2.341, 8.113], [-1.577, 1.95, 8.113], [-6.081, 0.39, 8.113], [-9.91, 1.56, 8.113], [-5.406, 3.121, 8.113], [-7.658, 2.341, 7.0], [-2.478, 6.632, 7.0], [-3.153, 3.901, 7.0], [-6.982, 5.071, 7.0], [-9.009, -3.121, 7.0], [-4.505, -1.56, 7.0], [-8.333, -0.39, 7.0], [-3.829, 1.17, 7.0]]}, "structure_after_dft": {"cell_A": [[-1.802, 9.363, 0.0], [-9.009, -3.121, 0.0], [0.0, 0.0, 30.911]], "symbols": ["Zr", "Zr", "N", "N", "Cl", "Cl", "Zr", "Zr", "N", "N", "Cl", "Cl", "Zr", "Zr", "N", "N", "Cl", "Cl", "Zr", "Zr", "N", "N", "Cl", "Cl", "Zr", "Zr", "N", "N", "Cl", "Cl", "Zr", "Zr", "N", "N", "Cl", "Cl", "Zr", "Zr", "N", "N", "Cl", "Cl", "Zr", "Zr", "N", "N", "Cl", "Cl", "Pt", "Pt", "Pt", "Pt", "Pt", "Pt", "Pt", "Pt", "Pt", "Pt", "Pt", "Pt", "Pt", "Pt", "Pt", "Pt", "Pt", "Pt", "Pt", "Pt", "Pt", "Pt", "Pt", "Pt", "Pt", "Pt", "Pt", "Pt", "Pt", "Pt", "Pt", "Pt", "Pt", "Pt", "Pt", "Pt", "Pt", "Pt", "Pt", "Pt", "Pt", "Pt", "Pt", "Pt", "Pt", "Pt", "Pt", "Pt", "Pt", "Pt", "Pt", "Pt", "Pt", "Pt", "Pt", "Pt"], "positions_A": [[-14.868, 3.393, 22.07], [-13.069, 4.427, 19.457], [-14.87, 3.39, 19.898], [-13.067, 4.433, 21.615], [-14.867, 5.476, 23.87], [-14.88, 5.428, 17.609], [-16.669, 6.515, 22.063], [-14.869, 7.562, 19.454], [-16.67, 6.511, 19.887], [-14.867, 7.554, 21.612], [-16.667, 8.593, 23.872], [-16.67, 8.594, 17.642], [-11.261, 3.399, 22.066], [-9.457, 4.434, 19.45], [-11.261, 3.405, 19.892], [-9.46, 4.441, 21.612], [-11.264, 5.479, 23.867], [-11.245, 5.514, 17.608], [-13.066, 6.514, 22.061], [-11.268, 7.561, 19.449], [-13.07, 6.508, 19.884], [-11.265, 7.554, 21.607], [-13.062, 8.595, 23.868], [-13.071, 8.597, 17.649], [-14.864, 9.637, 22.071], [-13.063, 10.681, 19.454], [-14.863, 9.636, 19.904], [-13.062, 10.683, 21.615], [-14.863, 11.719, 23.874], [-14.861, 11.715, 17.65], [-7.658, 3.397, 22.069], [-5.852, 4.43, 19.457], [-7.657, 3.401, 19.9], [-5.854, 4.434, 21.621], [-7.662, 5.479, 23.872], [-7.638, 5.458, 17.599], [-9.462, 6.518, 22.059], [-7.655, 7.556, 19.453], [-9.456, 6.521, 19.877], [-7.659, 7.556, 21.612], [-9.463, 8.595, 23.866], [-9.486, 8.624, 17.597], [-11.261, 9.638, 22.063], [-9.461, 10.686, 19.45], [-11.261, 9.64, 19.894], [-9.459, 10.679, 21.613], [-11.261, 11.721, 23.87], [-11.258, 11.734, 17.64], [-4.529, -1.462, 14.973], [-8.299, -0.426, 14.991], [0.014, -0.065, 14.974], [-3.844, 1.26, 14.954], [-7.665, 2.358, 14.986], [-3.163, 3.924, 14.96], [-7.029, 5.138, 14.99], [-2.476, 6.583, 14.954], [-4.758, 5.898, 13.844], [-6.761, -2.328, 13.826], [-9.233, 4.257, 13.829], [-2.257, -0.765, 13.835], [-6.091, 0.449, 13.831], [-1.558, 1.933, 13.844], [-5.434, 3.19, 13.842], [-0.882, 4.637, 13.843], [-3.153, 3.901, 12.359], [-6.982, 5.071, 12.359], [-7.658, 2.341, 12.359], [-2.478, 6.632, 12.359], [-6.306, 7.802, 12.359], [-10.811, 6.242, 12.359], [-3.829, 1.17, 12.359], [-8.333, -0.39, 12.359], [-1.577, 1.95, 11.012], [-5.406, 3.121, 11.012], [-6.081, 0.39, 11.012], [-9.91, 1.56, 11.012], [-4.73, 5.852, 11.012], [-9.234, 4.291, 11.012], [-4.054, 8.582, 11.012], [-8.559, 7.022, 11.012], [0.0, 0.0, 9.69], [-3.829, 1.17, 9.69], [-4.505, -1.56, 9.69], [-8.333, -0.39, 9.69], [-3.153, 3.901, 9.69], [-7.658, 2.341, 9.69], [-2.478, 6.632, 9.69], [-6.982, 5.071, 9.69], [-9.234, 4.291, 8.18], [-2.252, -0.78, 8.18], [-4.73, 5.852, 8.18], [-6.757, -2.341, 8.18], [-1.577, 1.95, 8.18], [-6.081, 0.39, 8.18], [-9.91, 1.56, 8.18], [-5.406, 3.121, 8.18], [-7.658, 2.341, 7.062], [-2.478, 6.632, 7.062], [-3.153, 3.901, 7.062], [-6.982, 5.071, 7.062], [-9.009, -3.121, 7.062], [-4.505, -1.56, 7.062], [-8.333, -0.39, 7.062], [-3.829, 1.17, 7.062]]}}], "notes_on_the_results": {"notes": ["in the slab's own method the sheet's conduction edge lies at −0.06 eV from the Fermi level, so with 0.1 eV of smearing electrons enter that band and hold the Fermi level there; the electron barrier uses HSE06's edge with its spin–orbit shift, which lies at +0.26 eV from that one", "some of the sheet's atoms lie about a bond's length from the contact's, so mixed states may lie in its gap"]}, "run_times": ["starting structure from the learned potential PET-MAD, 2 runs (96 to 104 atoms): 46 to 63 s each on 16 vCPUs (AMD EPYC, Intel Xeon).", "r²SCAN+rVV10 relaxation in our DFT code, 2 runs (96 to 104 atoms): 312 to 431 s each on 60 vCPUs (AMD EPYC).", "r²SCAN+rVV10 single point in our DFT code, 2 runs (96 to 104 atoms): 144 to 445 s each on 60 vCPUs (AMD EPYC).", "r²SCAN+rVV10 single points on the whole and its two parts in our DFT code, 2 runs (96 to 104 atoms): 74 to 196 s each on 60 vCPUs (AMD EPYC).", "single point in r²SCAN+rVV10, in our DFT code, 2 runs (48 to 56 atoms): 116 to 173 s each on 16 vCPUs (AMD EPYC, Intel Xeon)."]}